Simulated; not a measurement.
{"formula": "AgCdInCl6", "space_group": "P-31c", "property": "orbital make-up of the electronic states", "method": {"name": "r²SCAN+rVV10, with Löwdin's projections of the states", "program": "our DFT code", "known_error": "In our tests on 61 crystals, our DFT code and VASP agreed within 0.05 eV on a centre and 1 point on a share nine times in ten, but another choice of orbitals often changes a share by 10 to 60% of itself, and typically moves a centre by 0.1 eV, or by 0.3 for an early metal's d and 0.7 for a metal's p."}, "notes": ["Our DFT code projects the states on free atoms' orbitals, made orthogonal by Löwdin's method, and our own script averages over energy, so counts and shares are approximate.", "A shell's centre is the mean energy of the middle 80% of its filled states, over all its element's atoms, and its marks are the means around their 10% and 90% points. Its count includes its share of the bonds, so a formally empty shell has one too.", "In our tests against measurement (in arXiv:1505.05245 and arXiv:2007.11150), r²SCAN put the d states of Zn and Cd 1.6 to 3.2 eV too high.", "Energies are from the valence-band top, and states are counted down to −12 eV, or −17 for Cd 4d, In 5s, In 5p and Cl 3p. A shell may have gaps between its marks, so its centre is a mean and needn't be a level. Weight in a distant band can pull a mark far out, and the centre too.", "The shares of the highest filled and the lowest empty state are means over any states that are degenerate with them. Those within 0.3 eV can differ, since a flatter band nearby can outweigh that state.", "These states are calculated without spin–orbit coupling, which would split In 5p.", "The remaining notes are on the crystal's structure and ground state.", "r²SCAN+rVV10 puts Cu's and Ag's filled d levels too high, so such a compound's gap is typically 1 to 2 eV too narrow, and can close."], "caution": "Some of these results are doubtful; see the notes after them.", "values": {"filled_shells": {"Ag 4d": {"electrons_per_atom": 9.9, "centre_eV": -1.47, "lower_mark_eV": -3.1, "upper_mark_eV": -0.3}, "Cd 4d": {"electrons_per_atom": 10.0, "centre_eV": -7.39, "lower_mark_eV": -7.5, "upper_mark_eV": -6.8}, "In 5s": {"electrons_per_atom": 0.8, "centre_eV": -7.09, "lower_mark_eV": -15.2, "upper_mark_eV": -4.8}, "In 5p": {"electrons_per_atom": 1.4, "centre_eV": null, "lower_mark_eV": null, "upper_mark_eV": -2.6}, "Cl 3p": {"electrons_per_atom": 5.5, "centre_eV": -2.45, "lower_mark_eV": -4.4, "upper_mark_eV": -1.0}}, "shares_within_0.3_eV_of_the_valence_band_top_percent": {"Ag 4d": 52, "Cl 3p": 44, "Cd 4d": 1, "the rest": 2}, "shares_within_0.3_eV_of_the_conduction_band_bottom_percent": {"In 5s": 30, "Cl 3p": 14, "the rest": 55}, "shares_of_the_highest_filled_state_percent": {"Ag 4d": 51, "Cl 3p": 47, "Cd 4d": 1, "the rest": 1}, "shares_of_the_lowest_empty_state_percent": {"In 5s": 29, "Cl 3p": 10, "the rest": 61}}, "structure": {"cell": {"a": 6.539, "c": 11.85}, "sites": [["Ag", "2b", 0, 0, 0], ["Cd", "2c", "1/3", "2/3", 0.25], ["In", "2d", "2/3", "1/3", 0.25], ["Cl", "12i", 0.011, 0.3548, 0.6275]], "relaxed_in": "r²SCAN+rVV10", "starting_structure": "a calculated one from the Alexandria database"}, "ground_state": {"method": "r²SCAN+rVV10", "program": "our DFT code", "energy_above_hull_meV_per_atom": 5, "magnetic_order": "none"}, "notes_on_the_results": {"notes": ["Part of In 5p lies far down, among the s bands, which pull its lower mark down to −14.9 eV, and can pull its centre too, which comes out at −8.30 eV, so neither is given as a value.", "The rest of the states lies in shells that aren't named, such as most elements' outer s, or in no orbital, as between the atoms. At the conduction-band bottom it is so large that the named shells are a poor description. Most metals' empty p shells aren't projected on, so their neighbours' counts and shares take in part of that weight."]}, "run_times": {"this_property": ["Our DFT code, r²SCAN+rVV10 single point with density of states (18 atoms, 75 k-points, 500-point k-mesh for the density of states): 34 s on 16 vCPUs (Intel Xeon)."]}}